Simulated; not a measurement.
{"material": "amorphous Al₆₁Mg₂₃B₁₆ oxynitride with 47% N", "nominal_atomic_percent": {"Al": 28.75, "B": 7.54, "Mg": 10.84, "N": 24.85, "O": 28.02}, "how_its_cells_were_made": "The learned potential PET-MAD-S 1.6 cooled 6 melts of about 102 atoms (starting temperature 3300 to 3900 K) at 91 to 110 K/ps, with its pressure corrected to DFT's, to 45% of their starting temperature, and then to 300 K in a few ps. VASP, in r²SCAN+rVV10 without spin, then relaxed each glass's atoms and volume at 0 K. Springs kept the hot anions from pairing. So fast a quench leaves more disorder than a real glass has, and the composition may really crystallise or unmix.", "cell": "Number 3 of 6. One cell's values scatter about the glass's.", "atoms_in_the_cell": {"Al": 30, "B": 8, "Mg": 11, "N": 26, "O": 29}, "structure": {"method": "A learned potential's quench, last relaxed in r²SCAN+rVV10 by our DFT code.", "cubic_cell_side_angstrom": 10.38, "positions_angstrom": {"Al": [[10.24, 2.19, 6.26], [6.42, 3.24, 3.77], [9.43, 8.97, 8.54], [9.05, 1.55, 9.33], [7.41, 1.61, 1.38], [8.27, 4.6, 10.04], [3.02, 7.96, 2.24], [5.07, 8.2, 3.97], [5.91, 6.5, 1.28], [5.15, 0.92, 3.73], [8.4, 7.65, 0.99], [0.9, 5.1, 2.88], [7.92, 9.65, 3.61], [8.72, 4.75, 2.43], [9.53, 7.61, 3.82], [6.53, 10.37, 8.88], [0.36, 2.57, 1.02], [6.11, 5.57, 5.37], [3.17, 3.84, 0.17], [9.05, 4.59, 5.05], [5.76, 6.42, 8.75], [1.96, 2.12, 3.79], [1.92, 4.4, 5.62], [3.44, 9.14, 9.88], [1.37, 0.83, 8.63], [3.85, 7.05, 6.36], [0.69, 3.85, 8.66], [3.79, 4.36, 7.58], [1.93, 7.38, 4.52], [6.89, 8.28, 6.38]], "B": [[6.86, 4.6, 7.2], [4.89, 3.03, 5.89], [3.36, 6.45, 10.09], [2.61, 1.85, 6.35], [4.72, 2.7, 1.62], [8.56, 1.96, 4.02], [2.74, 9.87, 3.45], [9.67, 8.18, 5.92]], "Mg": [[6.18, 3.17, 9.28], [2.67, 0.65, 1.43], [8.63, 6.23, 7.9], [4.3, 9.92, 7.1], [3.73, 5.13, 3.39], [1.38, 7.67, 8.03], [7.01, 1.26, 6.4], [5.78, 9.54, 1.4], [4.09, 1.44, 9.07], [1.47, 9.85, 6.17], [10.2, 10.31, 2.05]], "N": [[5.52, 7.31, 5.51], [7.75, 5.68, 1.16], [5.54, 4.16, 6.64], [3.32, 0.8, 3.47], [8.43, 1.0, 2.92], [0.46, 8.3, 5.01], [4.78, 6.42, 10.27], [0.03, 2.14, 8.14], [8.0, 2.79, 10.37], [3.44, 3.07, 6.11], [9.0, 8.61, 2.43], [3.26, 8.66, 4.04], [7.76, 5.19, 6.21], [2.01, 3.95, 3.74], [5.64, 2.12, 5.07], [2.79, 6.02, 5.34], [5.84, 2.19, 2.35], [1.44, 1.53, 5.5], [6.04, 9.68, 3.48], [9.78, 7.7, 7.24], [6.97, 4.92, 8.63], [8.36, 8.46, 5.2], [2.87, 0.99, 7.46], [8.25, 3.45, 3.7], [8.75, 1.63, 5.41], [9.68, 5.77, 3.7]], "O": [[8.34, 0.04, 8.57], [10.08, 1.05, 0.3], [2.52, 5.47, 0.1], [6.7, 8.01, 0.9], [3.87, 9.11, 1.19], [1.56, 3.1, 10.16], [2.94, 8.48, 6.89], [4.69, 6.97, 2.62], [4.18, 3.52, 9.11], [2.41, 0.21, 9.93], [4.02, 1.95, 0.69], [4.28, 6.11, 7.77], [5.69, 4.83, 3.86], [1.88, 6.65, 2.74], [6.74, 0.37, 0.29], [10.26, 4.17, 1.66], [6.25, 9.86, 6.83], [4.2, 3.99, 1.68], [2.66, 7.61, 9.59], [0.65, 9.69, 8.12], [9.3, 7.97, 9.93], [6.91, 7.54, 8.0], [6.04, 1.59, 8.24], [4.82, 9.75, 9.03], [1.74, 9.51, 2.47], [1.96, 4.56, 7.64], [1.09, 1.66, 2.3], [9.73, 4.92, 9.07], [0.1, 3.98, 5.88]]}}, "density": {"method": "The volume that VASP's r²SCAN+rVV10 gave after the learned potential's quench.", "known_error": "It was 4% from the measured density (root mean square) in 45 oxide glasses and dense films.", "g_per_cm3": 2.96}, "thermal_conductivity": {"method": "Calculated by the harmonic theory of Allen and Feldman, in r²SCAN+rVV10 without spin, by our plane-wave PAW DFT code. That relaxed the cell's atoms again at its volume, to 0.003 eV/Å, and found its force constants by perturbation theory, at 500 eV and Γ. They were interpolated to 4×4×4 wavevectors, with the long-ranged forces of the Born charges. A mode's diffusivity sums its couplings to the others by the heat flux, and we gave that sum's delta function a Gaussian's standard deviation of 1.5 meV, which is four spacings of the lower half of the modes. The modes have Bose–Einstein statistics, and the structure is frozen at every temperature. Anharmonicity, the long free paths of sound waves, any electrons' heat and a film's interfaces are left out.", "known_error": "It usually reads low, and it failed its check on films. For about 55 bulk oxide glasses at room temperature, it gave a median 0.8 of the measured value, and 0.65 to 1.1 for eight in ten. About a quarter of those were measured as diffusivities, which we multiplied by our own heat capacities. For 19 oxide and nitride films the median was 0.8 too, but that range was 0.5 to 1.6, and it predicted the changes between one laboratory's films no better than assuming none. In–Zn and In–Ga–Zn oxides read 0.45 to 0.75, and no oxide of Hf or Zr could be checked. Other temperatures are nearly unchecked, and the cold values can be much lower still, as Si₃N₄'s was at 100 K.", "cautions": ["Some of these results are doubtful; see the notes after them."], "at_300_k_w_per_m_k": 1.36, "along_x_y_and_z_at_300_k_w_per_m_k": [1.38, 1.36, 1.33], "by_temperature_w_per_m_k": {"100 K": 0.54, "150 K": 0.85, "200 K": 1.08, "250 K": 1.24, "300 K": 1.36, "400 K": 1.51, "500 K": 1.59, "600 K": 1.64}, "notes_on_the_results": {"cautions": ["In this cell, halving or doubling the Gaussian changes the value at 100 K by 14%."]}}, "dielectric_response": {"method": "Perturbation theory in r²SCAN+rVV10 by our DFT code, on a shifted 2×2×2 mesh, with the ions' part from the harmonic modes at Γ. One soft mode can dominate that part in a cell.", "known_error": "These weren't themselves checked against measurements. In 356 oxide cells both constants were a median 2% above those of a method in VASP, whose static constant erred by about 25% against measured oxides. That one was 1.6 to 1.8 times too high for five of nine films with much La or Zr, and only 0.4 to 0.6 of the four highest measured constants, those of Nb₂O₅, SrTa₂O₆, LaLuO₃ and a bismuth borate.", "electronic_dielectric_constant": 3.45, "static_dielectric_constant": 9.08, "mean_born_charges_e": {"Al": 2.63, "B": 1.89, "Mg": 2.05, "N": -2.28, "O": -1.98}}, "run_times": ["r²SCAN+rVV10 relaxation, perturbation theory with a field and Allen–Feldman sums in our DFT code (104 atoms): 508 s on 16 vCPUs (AMD EPYC)."]}